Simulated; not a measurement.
{"material": "amorphous SiO₂/largely crystalline HfO₂ with an oxide layer of U, at 3.6×10¹⁴ cations/cm²", "family": "thinner and thicker dipole layers between amorphous silica and largely crystalline hafnia", "design": {"dopant": "U", "codopant": null, "share": 50, "cations": 4}, "added_cations_1e14_per_cm2": {"U": 3.63}, "method": "Learned potentials made this structure. NEP89 quenched the two films, and PET-MAD relaxed them, and then, with every mass set to 25 u, melted the middle of the stack at 5000 K, held it at 3200 K for 4.5 ps, cooled it to 1400 K in 9 ps and then to 100 K, and relaxed it. r²SCAN at 500 eV (PAW, Γ point, dipole correction) then relaxed it for up to 12 steps, towards 0.12 eV/Å. Atoms tagged 0 stayed where the potentials put them, and those tagged 2 moved as one body. The undoped stacks' and crystalline oxides' values were calculated beforehand in the DFT code, with the same PAW files. A threshold shift is the vacuum step of a blank, which is the same stack with a layer of HfO₂, less this stack's. The blank's layer has as many cations as this one. What HSE06 adds to the blank is taken from a blank with eight. No cell was tested for whether bonds still join the silica to the hafnia.", "check_against_measurements": "At this dose the method failed its check. With La, Al and Y, mean shifts from the blank were 0.165 V off, where predicting no shift gives 0.166, though the three came out in the measured order. From the stack with no layer, which wasn't the check's zero, they were 0.05 V off. The measured values were interpolated or scaled from other doses, and the other elements and quantities are unchecked at this one. No measured shift was compared for U.", "limits": "There is no silicon channel, gate metal or fixed charge, and the layer was put at the interface by hand. The potentials have no explicit long-range electrostatics. PET-MAD's energies favour large dipoles more than r²SCAN's do, so it probably exaggerates differences between layers. The slab's free faces can set its gap. The melt's height is fixed by an assumed volume for each oxide, which the added thickness mostly repeats.", "note": "This is one small glass. Its step scatters from glass to glass by 0.6 to 1.2 V, depending on the layer, so only the mean of many is a prediction. A state's shares are as the DFT code divides it among the atoms, and another division would give other shares.", "zero_of_the_shifts": "The blank only adds HfO₂ to HfO₂, which should shift nothing, yet its vacuum step lies 0.21 ± 0.05 V from that of the stack with no layer, for an unknown cause. So the zero of these shifts is unsure by about that much, and those from the blank were mostly more negative than the measured ones.", "threshold_shift_of_all_cells_V": {"mean": -0.295, "standard_error": 0.068, "cells": 122, "mean_from_the_stack_with_no_layer": -0.094}, "r2SCAN": {"vacuum_step_hafnia_less_silica_eV": -0.991, "slab_gap_eV": 1.598, "highest_filled_state_shares": {"O": 0.86, "Si": 0.0, "Hf": 0.03, "U": 0.12}, "lowest_empty_state_shares": {"O": 0.09, "Si": 0.0, "Hf": 0.01, "U": 0.91}, "threshold_shift_V": -0.676, "largest_force_left_eV_per_angstrom": 0.088, "dopants": {"U": {"effective_coordination_number": 4.29, "oxygen_bond_angstrom": 2.009, "share_of_its_oxygens_on_Si": 0.2, "share_of_its_oxygens_on_Hf": 0.75}}, "Si_O_Si_bridges": 44, "oxygens_on_one_Si": 8, "O_O_bonds": 0}, "structure_from_the_learned_potentials": {"cell_angstrom": [10.5, 10.5, 29.0], "elements": "O O O Si O O Si O O Si Si Si O O Si Si O Si O Si O Si Si Si O O Si O Si O O O Si Si O O Si O O Si O O Si O O O O O O O O O O Si O Si Si O O Si O O O O O O O O Si O O O O O O O Hf Hf Hf Hf Hf Hf O Hf O Hf O O O O Hf O Hf O O O Hf O O Hf O O O O O O Hf Hf O O O O Hf Hf O O O O O O O O O O Hf O O O O O Hf Hf Hf Hf O Hf O Hf O O O O O Hf O U O U O O O O O O O U U O O O", "tags": "1001000010000011101111011111001000101000010000101111001100011000011101012112222121111112122211222211221111112121212121112122212122112222121212211111111111111111", "positions_angstrom": [[1.116, 9.982, 12.914], [1.394, 6.51, 7.608], [8.62, 4.161, 5.35], [0.326, 6.282, 11.16], [8.257, 10.079, 8.89], [5.277, 7.773, 5.822], [3.845, 8.242, 6.39], [9.301, 0.424, 6.789], [4.364, 6.744, 10.476], [4.896, 7.31, 9.101], [1.675, 0.043, 8.976], [8.517, 4.153, 8.478], [9.757, 8.275, 7.522], [2.667, 0.768, 7.939], [7.173, 9.573, 10.105], [6.88, 2.044, 11.215], [5.57, 2.184, 12.17], [6.628, 7.547, 6.676], [1.842, 5.711, 11.241], [2.449, 10.202, 12.038], [4.021, 2.05, 10.054], [7.387, 7.51, 12.296], [4.367, 3.67, 6.393], [4.312, 7.515, 11.995], [7.9, 8.407, 11.027], [9.948, 4.953, 11.534], [8.366, 4.688, 11.384], [0.007, 7.403, 12.251], [2.022, 5.938, 6.225], [6.277, 7.185, 8.243], [5.692, 8.929, 9.77], [3.202, 4.806, 6.259], [3.911, 0.792, 6.928], [8.727, 9.536, 7.44], [6.505, 2.594, 9.72], [3.847, 7.892, 7.994], [9.647, 6.216, 17.698], [3.892, 2.138, 5.97], [4.679, 3.568, 7.982], [0.535, 7.675, 8.328], [0.061, 2.708, 6.519], [7.969, 3.142, 11.78], [7.195, 4.681, 6.021], [7.486, 8.92, 6.608], [1.434, 8.998, 8.572], [0.747, 5.16, 5.508], [8.177, 8.053, 13.609], [3.81, 9.864, 6.148], [0.069, 6.964, 9.713], [6.52, 10.459, 16.382], [5.801, 7.8, 12.527], [3.16, 1.133, 12.439], [7.202, 4.192, 7.559], [10.064, 4.243, 6.17], [7.554, 5.891, 12.114], [2.745, 5.076, 12.418], [5.148, 2.332, 8.911], [7.341, 6.294, 5.96], [0.371, 0.977, 8.775], [4.027, 2.259, 11.66], [2.093, 10.487, 10.497], [2.702, 7.331, 5.636], [9.688, 4.899, 7.621], [8.979, 2.593, 8.595], [5.714, 4.137, 5.543], [1.865, 4.566, 13.685], [3.523, 3.766, 11.919], [8.098, 4.902, 9.81], [9.943, 1.676, 7.643], [3.733, 6.285, 12.893], [5.21, 1.019, 7.924], [3.401, 8.848, 12.057], [10.033, 0.92, 23.65], [9.781, 7.07, 19.127], [7.337, 2.78, 17.677], [1.284, 3.314, 21.634], [3.036, 4.731, 22.115], [1.284, 2.068, 23.221], [8.289, 7.313, 23.225], [8.202, 3.403, 19.462], [6.536, 4.732, 22.114], [8.131, 8.37, 19.555], [6.805, 2.258, 15.087], [6.698, 0.758, 18.455], [9.15, 9.557, 15.352], [10.273, 8.716, 13.66], [3.368, 8.878, 16.019], [8.295, 8.562, 21.642], [2.81, 9.76, 19.962], [1.285, 5.841, 21.834], [10.036, 9.977, 22.128], [1.287, 8.563, 21.641], [1.52, 3.28, 19.543], [2.986, 7.54, 18.696], [10.039, 8.609, 23.604], [3.035, 8.611, 23.598], [8.285, 2.066, 23.22], [3.033, 3.364, 23.59], [2.032, 3.762, 17.551], [4.91, 3.469, 19.401], [10.034, 3.362, 23.595], [4.784, 0.593, 21.831], [7.191, 0.454, 11.046], [7.034, 4.804, 15.533], [6.632, 9.807, 20.047], [0.039, 3.945, 15.547], [1.233, 8.492, 19.558], [3.158, 0.746, 18.208], [4.787, 5.845, 21.826], [4.956, 1.892, 17.703], [6.532, 3.362, 23.585], [3.041, 4.541, 20.028], [3.033, 9.979, 22.124], [4.75, 8.411, 19.481], [3.04, 6.168, 23.643], [10.141, 4.084, 19.974], [8.287, 0.589, 21.835], [10.071, 9.602, 19.984], [4.798, 9.973, 18.321], [3.302, 2.098, 19.621], [3.034, 0.923, 23.646], [6.432, 7.433, 19.109], [1.283, 0.591, 21.836], [4.782, 3.319, 21.631], [6.534, 9.98, 22.123], [6.617, 4.576, 20.036], [6.536, 6.169, 23.642], [5.017, 4.772, 17.856], [8.291, 3.314, 21.633], [8.287, 5.842, 21.831], [8.354, 3.359, 16.123], [9.979, 0.478, 17.934], [4.783, 2.069, 23.215], [4.788, 7.315, 23.221], [10.036, 6.167, 23.647], [10.036, 4.728, 22.119], [4.089, 3.669, 15.313], [1.287, 7.314, 23.226], [8.755, 1.416, 19.181], [6.538, 8.611, 23.595], [6.025, 7.47, 16.031], [4.786, 8.567, 21.639], [6.532, 0.922, 23.644], [5.239, 5.314, 16.077], [8.744, 7.146, 16.722], [1.967, 3.977, 15.64], [1.028, 9.318, 17.716], [5.038, 1.476, 15.475], [9.493, 1.646, 16.483], [0.9, 7.778, 14.883], [1.126, 1.442, 18.604], [8.979, 4.732, 17.756], [0.726, 6.253, 17.177], [3.035, 1.227, 16.2], [6.346, 2.071, 19.888], [2.139, 7.659, 16.534], [7.519, 8.663, 15.857], [8.253, 9.601, 17.979], [4.938, 0.16, 14.209], [3.177, 5.979, 15.863]]}, "structure_after_r2SCAN": {"cell_angstrom": [10.5, 10.5, 29.0], "elements": "O O O Si O O Si O O Si Si Si O O Si Si O Si O Si O Si Si Si O O Si O Si O O O Si Si O O Si O O Si O O Si O O O O O O O O O O Si O Si Si O O Si O O O O O O O O Si O O O O O O O Hf Hf Hf Hf Hf Hf O Hf O Hf O O O O Hf O Hf O O O Hf O O Hf O O O O O O Hf Hf O O O O Hf Hf O O O O O O O O O O Hf O O O O O Hf Hf Hf Hf O Hf O Hf O O O O O Hf O U O U O O O O O O O U U O O O", "tags": "1001000010000011101111011111001000101000010000101111001100011000011101012112222121111112122211222211221111112121212121112122212122112222121212211111111111111111", "positions_angstrom": [[1.24, 9.954, 12.952], [1.394, 6.51, 7.608], [8.62, 4.161, 5.35], [0.42, 6.226, 11.154], [8.257, 10.079, 8.89], [5.277, 7.773, 5.822], [3.845, 8.242, 6.39], [9.301, 0.424, 6.789], [4.422, 6.728, 10.487], [4.896, 7.31, 9.101], [1.675, 0.043, 8.976], [8.517, 4.153, 8.478], [9.757, 8.275, 7.522], [2.667, 0.768, 7.939], [7.196, 9.561, 10.114], [6.932, 2.036, 11.188], [5.648, 2.194, 12.168], [6.628, 7.547, 6.676], [1.92, 5.621, 11.249], [2.538, 10.19, 12.02], [4.04, 2.086, 10.078], [7.487, 7.512, 12.313], [4.367, 3.67, 6.393], [4.405, 7.512, 11.996], [7.955, 8.402, 11.026], [10.01, 4.912, 11.488], [8.422, 4.682, 11.369], [0.16, 7.318, 12.292], [2.022, 5.938, 6.225], [6.277, 7.185, 8.243], [5.712, 8.923, 9.785], [3.202, 4.806, 6.259], [3.911, 0.792, 6.928], [8.727, 9.536, 7.44], [6.522, 2.579, 9.699], [3.847, 7.892, 7.994], [10.019, 5.908, 17.686], [3.892, 2.138, 5.97], [4.679, 3.568, 7.982], [0.535, 7.675, 8.328], [0.061, 2.708, 6.519], [8.031, 3.131, 11.739], [7.195, 4.681, 6.021], [7.486, 8.92, 6.608], [1.434, 8.998, 8.572], [0.747, 5.16, 5.508], [8.325, 8.019, 13.624], [3.81, 9.864, 6.148], [0.131, 6.953, 9.734], [6.818, 10.052, 16.376], [5.895, 7.775, 12.54], [3.254, 1.103, 12.442], [7.202, 4.192, 7.559], [10.064, 4.243, 6.17], [7.654, 5.888, 12.141], [2.821, 5.077, 12.479], [5.148, 2.332, 8.911], [7.341, 6.294, 5.96], [0.371, 0.977, 8.775], [4.1, 2.262, 11.69], [2.103, 10.488, 10.501], [2.702, 7.331, 5.636], [9.688, 4.899, 7.621], [8.979, 2.593, 8.595], [5.714, 4.137, 5.543], [1.991, 4.633, 13.806], [3.601, 3.751, 12.03], [8.111, 4.918, 9.806], [9.943, 1.676, 7.643], [3.792, 6.313, 12.903], [5.21, 1.019, 7.924], [3.496, 8.849, 12.017], [10.456, 0.609, 23.727], [10.181, 6.777, 19.092], [7.71, 2.497, 17.78], [1.707, 3.002, 21.711], [3.46, 4.42, 22.192], [1.707, 1.757, 23.299], [8.713, 7.002, 23.302], [8.633, 3.109, 19.535], [6.959, 4.421, 22.191], [8.56, 8.079, 19.63], [7.165, 1.907, 15.182], [7.091, 0.471, 18.537], [9.504, 9.279, 15.461], [10.54, 8.603, 13.731], [3.809, 8.598, 16.136], [8.718, 8.251, 21.719], [3.22, 9.48, 20.043], [1.709, 5.53, 21.912], [10.46, 9.666, 22.205], [1.71, 8.252, 21.718], [1.93, 2.998, 19.6], [3.366, 7.283, 18.731], [10.463, 8.298, 23.681], [3.458, 8.3, 23.675], [8.708, 1.755, 23.297], [3.457, 3.052, 23.667], [2.33, 3.548, 17.609], [5.316, 3.195, 19.48], [10.458, 3.051, 23.672], [5.208, 0.282, 21.908], [7.222, 0.445, 11.04], [7.385, 4.482, 15.576], [7.04, 9.483, 20.12], [0.379, 3.602, 15.604], [1.678, 8.211, 19.648], [3.518, 0.419, 18.3], [5.21, 5.534, 21.904], [5.362, 1.57, 17.701], [6.956, 3.051, 23.663], [3.468, 4.245, 20.093], [3.456, 9.668, 22.201], [5.2, 8.124, 19.557], [3.463, 5.857, 23.72], [10.558, 3.806, 20.037], [8.71, 0.278, 21.912], [10.474, 9.279, 20.035], [5.208, 9.693, 18.413], [3.712, 1.818, 19.644], [3.458, 0.612, 23.723], [6.858, 7.143, 19.155], [1.706, 0.28, 21.914], [5.206, 3.008, 21.708], [6.958, 9.669, 22.2], [7.037, 4.259, 20.102], [6.96, 5.858, 23.719], [5.416, 4.451, 17.902], [8.714, 3.002, 21.71], [8.711, 5.531, 21.908], [8.664, 3.009, 16.178], [10.37, 0.176, 18.009], [5.207, 1.757, 23.293], [5.211, 7.004, 23.298], [10.459, 5.856, 23.724], [10.46, 4.417, 22.196], [4.356, 3.44, 15.378], [1.71, 7.003, 23.303], [9.141, 1.109, 19.248], [6.961, 8.3, 23.672], [6.359, 7.134, 16.084], [5.209, 8.256, 21.716], [6.956, 0.611, 23.721], [5.628, 5.055, 16.144], [9.088, 6.833, 16.714], [2.27, 3.846, 15.697], [1.478, 9.072, 17.793], [5.333, 1.199, 15.564], [9.833, 1.327, 16.575], [1.318, 7.74, 14.887], [1.508, 1.159, 18.696], [9.366, 4.428, 17.795], [1.067, 5.95, 17.055], [3.38, 0.877, 16.304], [6.707, 1.734, 19.96], [2.495, 7.437, 16.561], [7.856, 8.356, 15.938], [8.622, 9.304, 18.025], [5.153, 0.089, 14.144], [3.562, 5.756, 15.93]]}, "run_times": ["melt and quench of 2 cells with the learned potential PET-MAD, 64 runs (160 atoms): 1,976 to 4,891 s each on 4 vCPUs (AMD EPYC, Intel Xeon).", "r²SCAN relaxation, 128 runs (160 atoms): 357 to 4,882 s each on 16 vCPUs (AMD EPYC, Intel Xeon).", "HSE06 single point, 4 runs (160 atoms): 571 to 777 s each on 16 vCPUs (AMD EPYC)."]}